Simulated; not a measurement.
{"formula": "Cs2Hg2SnCl4", "space_group": "I4/mmm", "property": "plasma frequency and Fermi velocity", "method": {"name": "r²SCAN+rVV10", "program": "The DFT code and BoltzTraP2 26.3.1", "known_error": "In our tests on 28 metals, its plasma frequencies missed the measured ones by 13% in the median and were mostly too high, most of all in the magnets Fe and FeSn, at 1.7 and 2.6 times the measured."}, "caution": "Some of these results are doubtful; see the notes after them.", "structure": {"cell": {"a": 8.193, "c": 8.452}, "sites": [["Cs", "4d", 0, 0.5, 0.25], ["Hg", "4e", 0, 0, 0.3369], ["Sn", "2a", 0, 0, 0], ["Cl", "8h", 0.2374, 0.2374, 0]], "relaxed_in": "r²SCAN+rVV10", "starting_structure": "a calculated one from the Alexandria database"}, "values": {"plasma_frequency_eV": null, "rms_fermi_velocity_1e5_m_per_s": null, "resistivity_times_mean_free_path_1e-16_ohm_m2": null}, "ground_state": {"method": "r²SCAN+rVV10", "program": "dft", "energy_above_hull_meV_per_atom": 51, "magnetic_order": "none"}, "notes_on_the_results": {"notes": ["BoltzTraP2 interpolated the bands from 10206 irreducible k-points. The sums over the Fermi surface are at 300 K, without spin–orbit coupling. The plasma frequency is Drude's, unscreened. All electrons are taken to have one mean free path λ, which isn't calculated. Correlations that make electrons heavier are left out. The figures below failed a check, so they are only a guide, and aren't given as values.", "The plasma frequency is 0.44 eV in the ab plane and 2.99 along c, with a root mean square of 1.76. The root-mean-square velocity is 8.09 × 10⁵ m/s. On their own k-mesh, these sums have 0.057 states per eV and atom at the Fermi level.", "The resistivity times λ is 1300 × 10⁻¹⁶ Ω m² in the ab plane and 51.0 along c, with a harmonic mean of 142. A product of over 999 isn't given as a value, since it is only rough, and the k-mesh's noise can make it far too low.", "These figures aren't settled: between the two densest k-meshes that were used, the lowest, the middle and the highest plasma frequency differ by 0.01, 0.01 and 0.21 eV, and their root mean square by 7%."]}, "run_times": {"this_property": ["r²SCAN+rVV10 single point with band energies (9 atoms, 5×5×5 k-mesh, bands at 36 k-points): 25 s on 4 vCPUs (Intel Xeon).", "r²SCAN+rVV10 single point with band energies, 17 runs (9 atoms, 5×5×5 k-mesh): from 10 s (bands at 320 k-points) to 87 s (bands at 1,805 k-points) on 16 vCPUs (Intel Xeon), summing to 11 min.", "BoltzTraP2, band interpolation and Boltzmann transport, 5 runs (9 atoms, 2 bands): from 3 s (75 irreducible k-points) to 17 s (1,269 irreducible k-points) on 4 vCPUs (AMD EPYC), summing to 35 s.", "BoltzTraP2, band interpolation and Boltzmann transport, 2 runs (9 atoms, 2 bands): 60 s (3,610 irreducible k-points) and 7.5 min (10,206 irreducible k-points) on 32 vCPUs.", "Together these used 7.6 vCPU-hours."]}}